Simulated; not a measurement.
{"formula": "C9H19Cl2N3O5Pt", "space_group": "P-1", "property": "relaxed structure and formation energy", "method": {"name": "r²SCAN+rVV10", "program": "dft", "known_error": "On molecular and organic crystals with hydrogen in our tests, none with a Hubbard U, it put 14 formation energies 0.1 eV per atom below their measured enthalpies, and made volumes 5% too small, on average. Its competing phases and elements may have used any of our builds. Put on one zero, their energies agreed within 0.13 meV per atom in nine of ten, but about one magnetic run in fifty ended in another state."}, "notes": ["The values with spin–orbit coupling rest on a further run, with no atom moved. All the others leave it out.", "The hull is built from a list of measured and predicted phases of these elements, in the same method. Most of those were relaxed by a learned potential and then loosely by DFT, which in a few left the potential's cell as it was.", "In our tests the cohesive energies of 22 transition metals missed by 0.4 eV per atom on average, and a compound carries its elements' errors in proportion.", "The formation energy leaves out zero-point energy, which matters with so much hydrogen, and in our tests those of compounds rich in N–H bonds lay 0.06 to 0.19 eV per atom below their measured enthalpies.", "The cohesive energy is relative to free atoms, and not to free molecules.", "An organic compound can lie far above the hull and still keep, since its bonds change only over high barriers.", "The groups are judged by their atoms' distances, and leave out bonds to metals.", "A label such as N1 counts that element's sites, in the structure's order.", "The formation energy is relative to N₂ molecules, H₂ molecules, fcc Pt, graphite, O₂ molecules and Cl₂ molecules.", "Our list of phases has no other structure of this formula, so none was compared.", "In a crystal of molecules, the gap in r²SCAN+rVV10 was typically 35 to 45% narrower than by G₀W₀ in our tests."], "structure": {"cell": {"a": 7.986, "b": 10.053, "c": 10.147, "alpha": 98.35, "beta": 104.53, "gamma": 106.92}, "sites": [["N", "2i", 0.0224, 0.2901, 0.0145], ["N", "2i", 0.1974, 0.9051, 0.4195], ["N", "2i", 0.2166, 0.9658, 0.9356], ["H", "2i", 0.0022, 0.7791, 0.0793], ["H", "2i", 0.0082, 0.7147, 0.2841], ["H", "2i", 0.0585, 0.3917, -0.0005], ["H", "2i", 0.1014, 0.7052, 0.46], ["H", "2i", 0.1022, 0.9794, 0.8722], ["H", "2i", 0.135, 0.2818, 0.0846], ["H", "2i", 0.1468, 0.4939, 0.6095], ["H", "2i", 0.2067, 0.1012, 0.3809], ["H", "2i", 0.237, 0.7139, 0.3441], ["H", "2i", 0.2399, 0.0171, 0.0372], ["H", "2i", 0.2408, 0.9353, 0.6357], ["H", "2i", 0.2865, 0.3003, 0.6282], ["H", "2i", 0.3289, 0.0183, 0.9083], ["H", "2i", 0.3393, 0.5986, 0.5692], ["H", "2i", 0.364, 0.0844, 0.5811], ["H", "2i", 0.3491, 0.4481, 0.2841], ["H", "2i", 0.4024, 0.3723, 0.5119], ["H", "2i", 0.4346, 0.9326, 0.5833], ["H", "2i", 0.4144, 0.5749, 0.1831], ["Pt", "2i", 0.2009, 0.7581, 0.9171], ["C", "2i", 0.1322, 0.75, 0.3738], ["C", "2i", 0.1498, 0.9855, 0.3339], ["C", "2i", 0.2938, 0.5193, 0.6275], ["C", "2i", 0.309, 0.5006, 0.8736], ["C", "2i", 0.3157, 0.9682, 0.5628], ["C", "2i", 0.3732, 0.3977, 0.6102], ["C", "2i", 0.4218, 0.5718, 0.7856], ["C", "2i", 0.463, 0.5164, 0.2573], ["C", "2i", 0.4827, 0.2678, 0.1699], ["O", "2i", 0.0483, 0.9379, 0.2109], ["O", "2i", 0.1906, 0.554, 0.9102], ["O", "2i", 0.3138, 0.3864, 0.8989], ["O", "2i", 0.322, 0.2139, 0.1686], ["O", "2i", 0.4268, 0.8164, 0.8549], ["Cl", "2i", 0.0012, 0.6973, 0.6907], ["Cl", "2i", 0.3985, 0.8247, 0.1443]], "relaxed_in": "r²SCAN+rVV10", "before_relaxation": {"source": "a measured one from the Crystallography Open Database", "space_group": "P-1", "cell": {"a": 8.046, "b": 10.211, "c": 10.26, "alpha": 98.44, "beta": 104.45, "gamma": 106.93}, "sites": [["N", "2i", 0.0193, 0.289, 0.0137], ["N", "2i", 0.1923, 0.9183, 0.4182], ["N", "2i", 0.2187, 0.9619, 0.9385], ["H", "2i", 0.0051, 0.7731, 0.0676], ["H", "2i", 0.0173, 0.731, 0.2978], ["H", "2i", 0.0465, 0.378, 0.0004], ["H", "2i", 0.1029, 0.7262, 0.4548], ["H", "2i", 0.1148, 0.9666, 0.8819], ["H", "2i", 0.1161, 0.2831, 0.0781], ["H", "2i", 0.158, 0.4902, 0.6164], ["H", "2i", 0.1957, 0.0926, 0.3606], ["H", "2i", 0.2235, 0.7345, 0.3517], ["H", "2i", 0.2324, 0.0007, 0.0279], ["H", "2i", 0.2333, 0.9601, 0.6236], ["H", "2i", 0.2904, 0.3119, 0.6167], ["H", "2i", 0.3165, 0.0101, 0.9145], ["H", "2i", 0.3217, 0.5927, 0.5724], ["H", "2i", 0.3502, 0.0874, 0.5736], ["H", "2i", 0.3588, 0.458, 0.2769], ["H", "2i", 0.4053, 0.3919, 0.5236], ["H", "2i", 0.41, 0.9518, 0.5828], ["H", "2i", 0.4396, 0.5742, 0.1946], ["Pt", "2i", 0.2022, 0.7575, 0.9188], ["C", "2i", 0.1288, 0.7649, 0.3773], ["C", "2i", 0.1488, 0.993, 0.3287], ["C", "2i", 0.2906, 0.5232, 0.628], ["C", "2i", 0.3037, 0.5022, 0.8717], ["C", "2i", 0.3058, 0.9848, 0.5613], ["C", "2i", 0.3689, 0.4032, 0.6087], ["C", "2i", 0.416, 0.5723, 0.7846], ["C", "2i", 0.4695, 0.5149, 0.2586], ["C", "2i", 0.4857, 0.2693, 0.1679], ["O", "2i", 0.0521, 0.9434, 0.207], ["O", "2i", 0.1882, 0.5566, 0.9093], ["O", "2i", 0.3073, 0.39, 0.8954], ["O", "2i", 0.3259, 0.2177, 0.164], ["O", "2i", 0.4255, 0.8146, 0.857], ["Cl", "2i", 0.0064, 0.701, 0.6964], ["Cl", "2i", 0.3968, 0.8209, 0.1422]]}}, "values": {"formation_energy_eV_per_atom": -0.452, "energy_above_hull_meV_per_atom": 198, "cohesive_energy_eV_per_atom": 4.33, "band_gap_eV": 2.8, "gap_is_direct": false, "least_direct_gap_eV": 2.83, "density_g_per_cm3": 2.33, "volume_Å3_per_atom": 9.4, "magnetic_order": "none", "formation_energy_with_spin_orbit_eV_per_atom": -0.453, "band_gap_with_spin_orbit_eV": 2.82, "least_direct_gap_with_spin_orbit_eV": 2.85, "covalent_groups_of_non_metals_per_formula_unit": {"NH3": 2, "C3H7NO": 1, "C6H6O4": 1}, "dimensions_of_bonding": 0, "is_polar": false, "nearest_neighbours_Å": {"N–H": 1.02, "H–C": 1.09, "C–O": 1.22, "N–C": 1.33, "C–C": 1.51, "Pt–O": 2.01, "Pt–Cl": 2.32}, "neighbours": {"N1 and N3": "3 H at 1.02 to 1.03 Å and 1 Pt at 2.03 Å", "N2": "3 C (1 at 1.33 and 2 at 1.45 Å)", "H1, H5 and H6": "1 N at 1.03 Å, facing 1 O at 1.77 to 1.88 Å (N–H···O 161 to 163°)", "H2, H4, H7, H8, H9, H11, H12, H14, H15, H16, H17, H18 and H19": "1 C at 1.09 to 1.10 Å", "H3 and H10": "1 N at 1.02 to 1.03 Å, facing 1 O at 2.04 to 2.12 Å (N–H···O 143 to 153°)", "H13": "1 N at 1.03 Å, facing 1 Cl at 2.52 Å (N–H···Cl 173°)", "Pt": "2 O at 2.01 and 2.02 Å, 2 N at 2.03 Å and 2 Cl at 2.32 Å [PtO₂N₂Cl₂ octahedron, angles 85 to 95°]", "C1 and C5": "3 H at 1.09 Å and 1 N at 1.45 Å", "C2": "1 H at 1.10 Å, 1 O at 1.24 Å and 1 N at 1.33 Å (O–C–N 124°)", "C3, C6 and C8": "2 H at 1.09 Å (109 to 111° apart) and 2 C at 1.54 to 1.59 Å (C–C–C 88 to 90°)", "C4 and C9": "2 O at 1.22 to 1.32 Å (119° apart) and 1 C at 1.51 to 1.53 Å", "C7": "4 C at 1.51 to 1.59 Å", "O1, O3 and O4": "1 C at 1.22 to 1.24 Å", "O2 and O5": "1 C at 1.30 to 1.32 Å and 1 Pt at 2.01 to 2.02 Å (C–O–Pt 124°)", "Cl1 and Cl2": "1 Pt at 2.32 Å"}, "lowest_mixture_of_other_formulas": [{"formula": "NH4Cl", "space_group": "P-43m", "share_of_atoms": 0.308, "formation_energy_eV_per_atom": -0.706, "structure_is_from": "the Materials Project"}, {"formula": "H2O", "space_group": "R-3", "share_of_atoms": 0.231, "formation_energy_eV_per_atom": -1.067, "structure_is_from": "the Materials Project"}, {"formula": "(NH4)2CO3·H2O", "space_group": "Pnma", "share_of_atoms": 0.218, "formation_energy_eV_per_atom": -0.855, "structure_is_from": "OQMD"}, {"formula": "C", "share_of_atoms": 0.218}, {"formula": "Pt", "share_of_atoms": 0.026}], "energy_above_that_mixture_meV_per_atom": 198}, "measured": ["Measured at 100 K: a = 8.046 Å, b = 10.211 Å, c = 10.260 Å, α = 98.44°, β = 104.45° and γ = 106.93° (Johnstone et al., Dalton transactions, 2015; COD 7032859). The relaxed volume is 3.4% smaller. In the measured cell, the relaxed fractional coordinates put every atom but H within 0.21 Å of its measured place, and every H within 0.32 Å. A measured place of H is often rough, above all where it was found with X-rays, which hardly see H and put it too near the atom that it is bonded to."], "notes_on_the_results": {"notes": ["DFT reaches this structure both by itself and after a learned potential has taken the relaxation's first steps. No distortion of lower symmetry was looked for, except any that an order of spins or orbitals brings, so the crystal may be unstable against one.", "The strongest bonds, judged by their lengths, form separate PtC₆O₄N₂H₁₂Cl₂ and C₃H₇ON groups, and the shortest contact between those is H–O at 1.77 Å. Between atoms other than H it is N–O at 2.77 Å.", "No moments survive from a start with parallel spins.", "The band gap is indirect, from a point near k = (0.25, −0.42, 0.37) to Γ. The least direct gap lies at a point near k = (0.22, −0.25, 0.33). Here k is in the reciprocal axes of the conventional cell."]}, "run_times": {"relaxation_and_ground_state": ["The learned potential PET-MAD, first guess at the structure, which DFT may not use (78 atoms): 57 s on 4 vCPUs (AMD EPYC).", "r²SCAN+rVV10 single point, 3 runs (78 atoms, 12 k-points): from 15 s to 33 s (spin-polarised) on 16 vCPUs (Intel Xeon), summing to 77 s.", "r²SCAN+rVV10 relaxation, 3 runs (78 atoms): from 59 s (12 k-points, 13 steps) to 1.8 min (60 k-points, 2 steps) on 16 vCPUs (Intel Xeon), summing to 3.9 min.", "r²SCAN+rVV10 single point with band energies, 3 runs (78 atoms, 18 k-points): from 22 s (bands at 15 k-points) to 78 s (bands at 39 k-points) on 16 vCPUs, summing to 2.5 min.", "r²SCAN+rVV10+SOC single point with band energies (78 atoms, 12 k-points, bands at 15 k-points): 38 s on 16 vCPUs (Intel Xeon).", "Together these used 2.3 vCPU-hours."]}}